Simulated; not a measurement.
{"formula": "CeO2", "space_group": "Fm-3m", "property": "orbital make-up of the electronic states", "method": {"name": "r²SCAN, with Löwdin's projections of the states", "program": "our DFT code", "known_error": "In our tests on 61 crystals, our DFT code and VASP agreed within 0.05 eV on a centre and 1 point on a share nine times in ten, but another choice of orbitals often changes a share by 10 to 60% of itself, and typically moves a centre by 0.1 eV, or by 0.3 for an early metal's d and 0.7 for a metal's p."}, "notes": ["Our DFT code projects the states on free atoms' orbitals, made orthogonal by Löwdin's method, and our own script averages over energy, so counts and shares are approximate.", "A shell's centre is the mean energy of the middle 80% of its filled states, over all its element's atoms, and its marks are the means around their 10% and 90% points. Its count includes its share of the bonds, so a formally empty shell has one too.", "What a shell has below the lowest energy that is counted, as in the 2s bands of N, O and F, is left out, so its count can be short.", "Energies are from the valence-band top, and states are counted down to −12 eV. A shell may have gaps between its marks, so its centre is a mean and needn't be a level. Weight in a distant band can pull a mark far out, and the centre too.", "The shares of the highest filled and the lowest empty state are means over any states that are degenerate with them. Those within 0.3 eV can differ, since a flatter band nearby can outweigh that state.", "The rest of the states lies in shells that aren't named, such as most elements' outer s, or in no orbital, as between the atoms. Most metals' empty p shells aren't projected on, so their neighbours' counts and shares take in part of that weight.", "The d shell of Ce is wide enough to take in part of the neighbours' states, so its weight in the filled states can be too high.", "These states are calculated without spin–orbit coupling, which would split Ce 4f.", "The remaining notes are on the crystal's structure and ground state.", "The gap in r²SCAN is typically 20 to 30% too narrow, by our tests."], "values": {"filled_shells": {"Ce 5d": {"electrons_per_atom": 1.3, "centre_eV": -2.52, "lower_mark_eV": -3.4, "upper_mark_eV": -1.1}, "Ce 4f": {"electrons_per_atom": 0.9, "centre_eV": -1.01, "lower_mark_eV": -2.2, "upper_mark_eV": -0.3}, "O 2p": {"electrons_per_atom": 4.6, "centre_eV": -1.58, "lower_mark_eV": -3.1, "upper_mark_eV": -0.3}}, "shares_within_0.3_eV_of_the_valence_band_top_percent": {"O 2p": 85, "Ce 4f": 9, "Ce 5d": 2, "the rest": 4}, "shares_within_0.3_eV_of_the_conduction_band_bottom_percent": {"Ce 4f": 98, "O 2p": 1, "Ce 5d": 1}, "shares_of_the_highest_filled_state_percent": {"O 2p": 86, "Ce 4f": 10, "Ce 5d": 1, "the rest": 4}, "shares_of_the_lowest_empty_state_percent": {"Ce 4f": 99, "the rest": 1}}, "structure": {"cell": {"a": 5.438}, "sites": [["Ce", "4a", 0, 0, 0], ["O", "8c", 0.25, 0.25, 0.25]], "relaxed_in": "r²SCAN", "starting_structure": "a measured one from the Crystallography Open Database"}, "ground_state": {"method": "r²SCAN", "program": "our DFT code", "energy_above_hull_meV_per_atom": 0, "magnetic_order": "none"}, "run_times": {"this_property": ["Our DFT code, r²SCAN single point with density of states (3 atoms, 8×8×8 k-mesh, 18×18×18 k-mesh for the density of states): 4 s on 4 vCPUs (AMD EPYC)."]}}